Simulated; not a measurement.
{"formula": "AgMoTeO6", "space_group": "P-31c", "property": "relaxed structure and formation energy", "method": {"name": "r²SCAN", "program": "dft", "known_error": "On oxides and halides in our tests, it missed measured formation enthalpies by 0.07 eV per atom and volumes by 1% on average. Its competing phases and elements may have used one too. Put on one zero, their energies agreed within 0.13 meV per atom in nine of ten, but about one magnetic run in fifty ended in another state."}, "notes": ["A learned potential took the relaxation's first steps, and DFT finished it. No distortion of lower symmetry was looked for, except any that an order of spins or orbitals brings, so the crystal may be unstable against one.", "The values with spin–orbit coupling rest on a further run, with no atom moved and the spins started along c. All the others leave it out.", "The hull is built from a list of measured and predicted phases of these elements, in the same method. Most of those were relaxed by a learned potential and then loosely by DFT, which in a few left the potential's cell as it was.", "In our tests the cohesive energies of 22 transition metals missed by 0.4 eV per atom on average, and a compound carries its elements' errors in proportion.", "The formation energy is relative to fcc Ag, bcc Mo, trigonal Te and O₂ molecules.", "Our list of phases has no other structure of this formula, so none was compared.", "Its gap is called direct or indirect in the zone of the magnetic cell, which is twice as large as the crystal's primitive cell and folds its bands.", "r²SCAN can choose the wrong magnetic order, or give one to a crystal that really has none."], "caution": "Some of these results are doubtful; see the notes after them.", "structure": {"cell": {"a": 5.282, "c": 10.011}, "sites": [["Ag", "2b", 0, 0, 0], ["Mo", "2c", "1/3", "2/3", 0.25], ["Te", "2d", "2/3", "1/3", 0.25], ["O", "12i", 0.0016, 0.391, 0.6415]], "relaxed_in": "r²SCAN", "before_relaxation": {"source": "a calculated one from the Alexandria database", "space_group": "P-31c", "cell": {"a": 5.354, "c": 10.346}, "sites": [["Ag", "2b", 0, 0, 0], ["Mo", "2c", "1/3", "2/3", 0.25], ["Te", "2d", "2/3", "1/3", 0.25], ["O", "12i", 0.006, 0.3911, 0.6435]]}}, "values": {"formation_energy_eV_per_atom": -1.25, "energy_above_hull_meV_per_atom": 118, "cohesive_energy_eV_per_atom": 4.34, "band_gap_eV": 0.46, "gap_is_direct": false, "least_direct_gap_eV": 0.58, "density_g_per_cm3": 5.87, "volume_Å3_per_atom": 13.44, "magnetic_order": "antiferromagnetic", "kind_of_order_is_decided_in_this_method": false, "net_moment_μB_per_formula_unit": 0.0, "formation_energy_with_spin_orbit_eV_per_atom": -1.241, "band_gap_with_spin_orbit_eV": 0.46, "dimensions_of_bonding": 3, "is_polar": false, "nearest_neighbours_Å": {"Te–O": 1.95, "Mo–O": 1.97, "Ag–O": 2.5}, "neighbours": {"Ag": "6 O at 2.50 Å [AgO₆ octahedron]", "Mo": "6 O at 1.97 Å [MoO₆ octahedron, angles 78 to 100°]", "Te": "6 O at 1.95 Å [TeO₆ octahedron, angles 78 to 100°]", "O": "1 Te at 1.95 Å, 1 Mo at 1.97 Å (Te–O–Mo 102°) and 1 Ag at 2.50 Å"}, "shortest_distances_of_other_pairs_Å": {"Ag–Mo": 3.95}, "lowest_mixture_of_other_formulas": [{"formula": "Ag4Mo5O17", "space_group": "P-1", "share_of_atoms": 0.578, "formation_energy_eV_per_atom": -1.674, "structure_is_by_analogy": true}, {"formula": "Te2O5", "space_group": "P2_1", "share_of_atoms": 0.311, "formation_energy_eV_per_atom": -1.001, "structure_is_from": "the Materials Project"}, {"formula": "AgTeO3", "space_group": "P2_1/c", "share_of_atoms": 0.111, "formation_energy_eV_per_atom": -0.803, "structure_is_from": "the Materials Project"}], "energy_above_that_mixture_meV_per_atom": 118}, "notes_on_the_results": {"notes": ["Through its 6 O, Ag shares corners with 6 Mo and 6 Te. Through its 6 O, Mo shares edges with 3 Te, and corners with 6 Ag. Through its 6 O, Te shares edges with 3 Mo, and corners with 6 Ag.", "The magnetic order is undecided, since the states that were compared may fill their orbitals differently.", "In its magnetic order, a distortion shifts atoms by up to 0.02 Å, which is averaged out in the structure that is given.", "Without a U, the gap in r²SCAN of a compound with moments on an open d shell can be several times too narrow."]}, "run_times": {"relaxation_and_ground_state": ["The learned potential PET-MAD, first guess at the structure, which DFT may not use (18 atoms): 12 s on 4 vCPUs (AMD EPYC).", "r²SCAN single point, 2 runs (18 atoms): 11 s (150 k-points, light settings) and 13 s (48 k-points, spin-polarised) on 4 vCPUs (AMD EPYC).", "r²SCAN single point, 11 runs (spin-polarised): from 7 s (18 atoms, 150 k-points, light settings) to 41 s (36 atoms, 96 k-points, light settings) on 16 vCPUs (AMD EPYC), summing to 3.9 min.", "r²SCAN relaxation, 3 runs: from 12 s (18 atoms, 196 k-points, 6 steps) to 44 s (36 atoms, 54 k-points, spin-polarised, 8 steps) on 16 vCPUs (AMD EPYC), summing to 87 s.", "r²SCAN single point with band energies, 3 runs (36 atoms, spin-polarised): from 20 s (24 k-points, bands at 13 k-points) to 79 s (90 k-points, bands at 95 k-points) on 16 vCPUs (AMD EPYC), summing to 2.5 min.", "r²SCAN+SOC single point with band energies (36 atoms, 24 k-points, bands at 13 k-points): 6.2 min on 16 vCPUs (AMD EPYC).", "Together these used 3.8 vCPU-hours."]}}